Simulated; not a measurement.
{"formula": "SrPdAl9", "space_group": "P6_3/mmc", "property": "optical response and colour of a metal", "method": {"name": "r²SCAN", "program": "dft", "known_error": "In our tests on 21 metals, its reflectance near 633 nm missed the measured one by 4 percentage points in the median, but by 19 to 28 in copper, TiN and AuAl₂, and in an earlier test by 38 in VN."}, "notes": ["The spectrum is that of independent particles, without local fields or spin–orbit coupling. The free electrons' damping isn't calculated, but taken as 0.1 eV. The transitions between bands are smeared by 0.1 eV, and their lifetimes, which would smooth peaks and dips, are left out.", "A reflectance is a flat surface's at normal incidence, and the colour is that of its mirror reflection in daylight. They and ε are means over polarisations. The film is free-standing and has that mean ε, and the sunlight is AM1.5G. The sphere is far smaller than the wavelength, and a value for a range is a mean over photon energy.", "The lowest plasmon is taken as the first energy at which ε₁ rises through zero with an ε₂ under 2, or under 5 if that zero is sharp. The strongest peak of energy loss can lie far higher. Over 8 eV ε₁ often grazes zero, so the plasmon can be many eV wide, and another zero could have counted. Its energy hasn't been tested against measurement."], "values": {"unscreened_plasma_energy_of_free_electrons_eV": 4.37, "least_unscreened_plasma_energy_over_polarisations_eV": 4.18, "polarisation_of_plasmon_and_onset": "none, as they are those of the mean ε", "lowest_plasmon_eV": 14.54, "interband_onset_eV": null, "reflectance_percent": {"450 nm": 72, "550 nm": 68, "633 nm": 69, "650 nm": 69}, "permittivity_at_633_nm": {"ε1": -14, "ε2": 36}, "interband_ε2": {"0.5 eV": 63, "0.75 eV": 74, "1 eV": 62, "1.25 eV": 56, "1.5 eV": 43, "2 eV": 33, "3 eV": 18, "5 eV": 3.4}, "plasmonic_quality_−ε1/ε2_at_633_nm": 0.4, "colour_CIELAB": {"L*": 86, "a*": 1, "b*": -3, "C*": 3}, "sunlight_absorbed_by_an_opaque_piece_percent": 30, "daylight_through_a_10_nm_film_percent": 12, "width_of_hyperbolic_range_eV": 0.0, "absorption_of_a_small_sphere_in_water_um2_per_um3": {"400 to 700 nm": 8.0, "700 to 1350 nm": 2.9}, "mean_interband_ε2_from_800_to_2500_nm": 61}, "structure": {"cell": {"a": 7.617, "c": 8.204}, "sites": [["Sr", "2b", 0, 0, 0.25], ["Pd", "2c", "1/3", "2/3", 0.25], ["Al", "6h", 0.528, 0.056, 0.25], ["Al", "12k", 0.2085, 0.417, 0.0085]], "relaxed_in": "r²SCAN", "starting_structure": "a guess, made by putting other elements into a known structure and scaling its cell"}, "ground_state": {"method": "r²SCAN", "program": "dft", "energy_above_hull_meV_per_atom": 15, "magnetic_order": "none"}, "notes_on_the_results": {"notes": ["The free electrons' plasma energy is 4.37 eV (4.5 across c and 4.2 along c). The mean ε₁ first rises through zero at 0.55 eV, but with an ε₂ of 78 that is too damped to count as a plasmon. The lowest zero that is sharp, or has little loss, is the plasmon at 14.54 eV.", "Up to 8 eV, the mean ε₂ of the transitions between bands has a local peak of 74 at 0.8 eV. It is already over 1 at 0.3 eV, the lowest energy that is looked at, so no onset is given. A clear window, in which it stays under 1 just above the plasmon, is looked for only where the plasmon lies under 5 eV.", "At 633 nm, by axis, ε is −21 + 39i across c and −1.0 + 30i along c. Depending on the polarisation, it reflects 74% across c and 61% along c, a contrast of 13 points.", "The absorption of a small sphere of it in water has no strong, clear peak between 0.5 and 5 eV, but rises to 84 μm² per μm³ by 5 eV. The sphere's plasmon needs ε₁ near −3.5 and a small ε₂.", "From 0.85 eV to 1.65 eV, ε₁ is negative for one polarisation and positive for another, and that is the widest of several such stretches. But to count as hyperbolic it has to be larger in size than ε₂ in both, and no such range is 0.05 eV wide. Within that stretch it comes nearest at 1.16 eV, where ε is −6.5 + 67i across c and 4.3 + 46i along c."]}, "run_times": {"this_property": ["r²SCAN single point with independent-particle optics (22 atoms, 6×6×6 k-mesh, 198 bands, k·p interpolation between the k-points): 48 s on 16 vCPUs (AMD EPYC)."]}}